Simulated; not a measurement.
{"formula": "Fr3Hg2F7", "space_group": "I4/mmm", "property": "spin–orbit splittings at the band edges", "method": {"name": "r²SCAN with spin–orbit coupling", "program": "dft", "known_error": "In our tests on 11 semiconductors with no atom heavier than tellurium, r²SCAN's split-off energies were typically 5% under the measured ones (in Carrier and Wei, arXiv:cond-mat/0403409), while its gaps are usually too narrow, and its spin splittings have had only one test against measurement (Sakano et al., arXiv:1205.3005)."}, "notes": ["The bands, and so the gap, were made self-consistent with spin–orbit coupling, with no atom moved.", "The crystal has an inversion, which with time reversal keeps every level twofold, so no band's spins are split.", "Coordinates of k are in the reciprocal axes of the conventional cell.", "The remaining notes are on the crystal's structure and ground state.", "Nearly all the compounds of Fr from which the hull is built are copies of like elements' compounds, so a missing competing phase is likelier than usual.", "The gap of a halide in r²SCAN is typically 25 to 35% too narrow, by our tests.", "With spin–orbit coupling a gap in r²SCAN is usually too narrow, so it needn't be nearer the real one than the gap without."], "values": {"r²SCAN_gap_without_the_coupling_eV": 1.83, "r²SCAN_gap_with_the_coupling_eV": 1.71, "valence_top_at": "zone-boundary point k = (0.5, 0.5, 0)", "conduction_bottom_at": "Γ", "valence_spin_splitting_meV": 0, "valence_spin_splitting_coefficient_α_eV_Å": 0, "conduction_spin_splitting_meV": 0, "conduction_spin_splitting_coefficient_α_eV_Å": 0}, "structure": {"cell": {"a": 4.649, "c": 24.07}, "sites": [["Fr", "2a", 0, 0, 0], ["Fr", "4e", 0, 0, 0.1842], ["Hg", "4e", 0, 0, 0.4047], ["F", "2b", 0, 0, 0.5], ["F", "4e", 0, 0, 0.3112], ["F", "8g", 0, 0.5, 0.0946]], "relaxed_in": "r²SCAN", "starting_structure": "a guess, made by putting other elements into another crystal's structure, with its cell estimated from like compounds, by learned potentials and a fit to DFT's volumes"}, "ground_state": {"method": "r²SCAN", "program": "dft", "energy_above_hull_meV_per_atom": 0, "magnetic_order": "none"}, "notes_on_the_results": {"notes": ["Without the coupling, the valence edge at the zone-boundary point k = (0.5, 0.5, 0.5) has three levels within 48 meV. With it, the second pair of levels there lies 3.1 meV lower than the first, and the third 48 meV lower. The closest fit to one threefold level has a split-off energy of 4.3 meV. That doesn't count as a value, since unrelated levels can fit so small an energy by chance.", "Without the coupling, the conduction edge isn't a threefold level that lies clear of the other bands, so it gets no split-off energy."]}, "run_times": {"this_property": ["r²SCAN+SOC single point with band energies (12 atoms, 49 k-points, with a search for the band edges over many further k-points): 2.5 min on 16 vCPUs (AMD EPYC)."]}}